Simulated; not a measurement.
{"film": "organosilicate glass (SiCOH) with two methyl groups to three Si", "guest": "Co", "method": "Plane-wave PAW DFT in our DFT code, at Γ, in fixed periodic cells with one added atom of the guest. Many starts were proposed by a learned potential, and r²SCAN found every structure here, with a cutoff of 330 eV, coarse grids and a held total spin. Energies are single points at those structures, with a free spin and the program's search for lower electronic states, in r²SCAN, r²SCAN+rVV10 and PBEsol at 570 eV, and in HSE06 and DD-PBE0 at 510 eV. (The cutoffs are smooth, and the program's warnings quote their upper ends, 10% higher.) Another method may prefer another site, spin or path than r²SCAN's. DD-PBE0 is PBE0 with 1/ε∞ of exact exchange, here 0.48. A full shell with a wide gap was tested for a magnetic state only in r²SCAN. There is no spin–orbit coupling, and no thermal or zero-point term. A cell's highest filled and lowest empty Kohn–Sham levels are given where they lie at the guest, shifted for its images, which can put them outside the gap.", "cells": "The film is modelled by 5 periodic cells, with no surface, which were chosen from 12 for a low energy and a wide gap. Each was built from chosen groups, with no dangling bond, by Wooten, Winer and Weaire's bond switching on our own rough springs, at a chosen 1.45 g/cm³, so its chemistry is assumed, and a deposited film has more defects. The learned potential PET-MAD-S 1.6 then relaxed each, with or without a brief anneal, and kept whichever of 50 or more local disturbances lowered it, and r²SCAN+rVV10 relaxed it to zero stress. This record uses 4 of them.", "check_against_measurements": "We found no measured energy of solution or charge level to check these against. Ten ions' bonds in silica, two silicate glasses and As₂Se₃ were a mean of 3.7% from those in X-ray absorption, and mostly too long, which missed our mark of 3%. The measured ions have compensating charges nearby, which these lack, and six are in a glass of another composition.", "known_errors": "Cells scatter by a median 0.14 eV, and in 10 trials another seed's first search moved the stablest energy by a mean of 0.15 eV (each about 6% of a typical one), and at worst by 0.65 eV. In cells four times as large, 9 energies at charge +1 moved by a mean of 0.02 eV (about 1%), 16 at +2 by 0.10 eV (2%), and 10 at higher charges by 0.25 eV (5%), and at worst by 0.53 eV. About a tenth of charged sites have a potential that is centred away from the guest, and can be further off. VASP's r²SCAN, at the same structures, differed from 21 energies of solution by a mean of 0.04 eV (1.5%). A search twice as hard found a site over 0.1 eV lower for 16 of 81 charges, and ended that much higher for 3. Real films have rarer and deeper sites, and other defects, than a few small cells do, and their density may differ.", "film_alone": {"atoms_in_a_cell": {"Si": 27, "C": 18, "O": 45, "H": 54}, "density_g_per_cm3": 1.6, "r²SCAN_permittivity_at_Γ_as_a_median_of_three_cells": {"static": 3.08, "optical": 2.09}, "gap_at_Γ_eV": {"r²SCAN": 6.3, "r²SCAN+rVV10": 6.16, "PBEsol": 5.66, "HSE06": 7.13, "DD-PBE0": 9.95}}, "definitions": "An energy of solution is that of moving one atom from its own crystal (ferromagnetic hcp Co, relaxed in each semilocal method on a dense mesh), or from the vacuum, to the lowest site found in a cell. Any electrons go to or from the middle of that method's gap. A real contact sets another Fermi level, and each eV higher adds the charge × 1 eV, so a negative energy needn't mean that the metal dissolves. A charge is the whole cell's, and needn't be the guest's oxidation state. Its images are corrected by Kumagai and Oba's scheme. Charges from −1 to +2 were tried. A learned potential relaxed over 100 starts in a cell, in its voids and its bonds, and at each charge r²SCAN relaxed the lowest few and some others. The guest replaces no atom, so a slow reaction with the film could end lower. A charge has values only if r²SCAN leaves no loose electron, hole or spin in the film in at least half of the cells, though the film's own bonds may take up or give a pair of electrons. A level under 0 or over the gap lies in a band. Two of the film's atoms count as bonded up to 0.33 Å over their covalent radii's sum, unless both are Si, Ge, B or P and they share two or more N, O or C neighbours. A bond is listed as broken or made only if their distance also changes by over 0.5 Å, and a metal's contacts with metals, Si or Ge aren't listed.", "stablest_charge_at_mid-gap": {"r²SCAN": "+1", "r²SCAN+rVV10": "+1", "PBEsol": "+1", "HSE06": "+1", "DD-PBE0": "+1"}, "its_mean_energy_of_solution_eV": {"from_its_crystal": {"r²SCAN": 2.74, "r²SCAN+rVV10": 2.66, "PBEsol": 3.69}, "from_the_free_atom": {"r²SCAN": -1.89, "r²SCAN+rVV10": -2.23, "PBEsol": -2.13, "HSE06": -1.55, "DD-PBE0": -1.52}}, "references'_moments_μB": {"the_free_atom": 3.0, "an_atom_of_its_crystal": {"r²SCAN": 1.8, "r²SCAN+rVV10": 1.7, "PBEsol": 1.6}}, "mean_charge_levels_over_the_valence_edge_eV": {"r²SCAN": {"+2/+1": 1.39, "+1/0": 3.81, "0/−1": 4.8}, "r²SCAN+rVV10": {"+2/+1": 1.4, "+1/0": 3.83, "0/−1": 4.83}, "PBEsol": {"+2/+1": 1.03, "+1/0": 3.52, "0/−1": 4.39}, "HSE06": {"+2/+1": 2.33, "+1/0": 4.49, "0/−1": 5.6}, "DD-PBE0": {"+2/+1": 4.48, "+1/0": 6.05, "0/−1": 7.88}}, "methods_agree_on": {"the_stablest_charge": true, "the_sign_from_its_crystal": true, "the_sign_from_the_free_atom": true}, "by_charge": {"−1": {"mean_from_its_crystal_eV": {"r²SCAN": 5.05, "r²SCAN+rVV10": 5.16, "PBEsol": 5.94}, "mean_from_the_free_atom_eV": {"r²SCAN": 0.42, "r²SCAN+rVV10": 0.27, "PBEsol": 0.12, "HSE06": 1.4, "DD-PBE0": 2.47}, "r²SCAN_lowest_sites": {"cell 1": {"from_its_crystal_eV": 4.94, "charge_correction_in_that_eV": 0.47, "film's_bonds_changed": {"broken": {"Si–O": 1}}, "neighbours_Å": "O 1.85, Si 2.24", "guest's_Bader_charge_e": 0.32, "cell's_moment_μB": 2.0, "guest's_Hirshfeld_moment_μB": 1.96, "highest_filled_level": {"over_the_film's_valence_edge_eV": 4.82, "share_on_the_guest": 0.87}, "lowest_empty_level": {"over_the_film's_valence_edge_eV": 6.88, "share_on_the_guest": 0.69}, "atoms_within_3.6_Å_of_the_guest_xyz": "O -0.03 1.41 -1.20; Si -0.17 -2.14 0.65; H 1.80 1.89 0.56; Si 0.35 1.10 -2.70; H 0.95 2.17 2.08; H 2.27 0.98 2.00; C 1.93 1.96 1.65; O -0.58 -2.33 2.24; O -1.42 -3.00 -0.07; O -0.33 -0.26 -3.34; O 1.13 -3.19 0.51; H -2.75 1.05 -1.84"}, "cell 2": {"from_its_crystal_eV": 5.11, "charge_correction_in_that_eV": 0.51, "film's_bonds_changed": {"broken": {"C–H": 1}}, "neighbours_Å": "H 1.58, C 1.98", "guest's_Bader_charge_e": 0.37, "cell's_moment_μB": 2.0, "guest's_Hirshfeld_moment_μB": 2.01, "highest_filled_level": {"over_the_film's_valence_edge_eV": 5.66, "share_on_the_guest": 0.78}, "atoms_within_3.6_Å_of_the_guest_xyz": "H 1.45 0.37 -0.51; C -1.82 -0.56 0.55; H -0.24 2.37 0.74; H -2.49 -0.20 -0.25; H -1.83 -1.66 0.53; H 0.71 -2.35 -1.42; H 0.10 -3.09 0.03; H -0.65 3.02 -0.84; H 2.68 -1.76 0.37; Si -2.43 0.02 2.13; C -0.45 3.30 0.20; C 0.21 -3.24 -1.04; H 3.15 1.06 0.80; H 0.81 -1.18 -3.28"}, "cell 3": {"from_its_crystal_eV": 5.09, "charge_correction_in_that_eV": 0.52, "film's_bonds_changed": {"broken": {"C–H": 1}}, "neighbours_Å": "H 1.59, C 1.99", "guest's_Bader_charge_e": 0.36, "cell's_moment_μB": 2.0, "guest's_Hirshfeld_moment_μB": 2.01, "highest_filled_level": {"over_the_film's_valence_edge_eV": 5.49, "share_on_the_guest": 0.81}, "atoms_within_3.6_Å_of_the_guest_xyz": "H -0.45 0.40 -1.47; C 0.73 -0.39 1.81; H 1.35 0.50 1.98; H 1.67 -1.22 -1.52; H 1.40 -1.26 1.75; H -0.53 2.56 1.52; H -3.09 0.13 -0.47; Si -0.46 -0.58 3.13; H 2.70 1.94 0.26; H 0.12 -2.77 -2.01; H -1.30 -3.03 -1.01; H 0.47 -3.36 0.63; O -1.85 0.30 2.99; C 2.69 -1.29 -1.90"}, "cell 4": {"from_its_crystal_eV": 5.04, "charge_correction_in_that_eV": 0.53, "film's_bonds_changed": {"broken": {"C–H": 1}}, "neighbours_Å": "H 1.59, C 1.99", "guest's_Bader_charge_e": 0.34, "cell's_moment_μB": 2.0, "guest's_Hirshfeld_moment_μB": 2.01, "highest_filled_level": {"over_the_film's_valence_edge_eV": 5.4, "share_on_the_guest": 0.84}, "atoms_within_3.6_Å_of_the_guest_xyz": "H -0.08 -1.31 0.90; C 0.24 1.64 -1.09; H 1.32 1.80 -1.11; H -0.21 2.46 -0.51; H -1.25 -2.62 -0.89; Si -0.45 1.66 -2.74; H 0.72 2.53 1.94; H 2.74 0.84 1.59; H 0.33 -0.44 3.29; H 2.70 -1.43 -1.44; H 1.97 -0.69 -2.85"}}}, "0": {"mean_from_its_crystal_eV": {"r²SCAN": 3.39, "r²SCAN+rVV10": 3.41, "PBEsol": 4.38}, "mean_from_the_free_atom_eV": {"r²SCAN": -1.23, "r²SCAN+rVV10": -1.48, "PBEsol": -1.44, "HSE06": -0.63, "DD-PBE0": -0.44}, "r²SCAN_lowest_sites": {"cell 1": {"from_its_crystal_eV": 3.37, "film's_bonds_changed": {"broken": {"C–H": 1}}, "neighbours_Å": "H 1.57, C 2.06, O 2.17, O 2.24", "guest's_Bader_charge_e": 0.94, "cell's_moment_μB": 3.0, "guest's_Hirshfeld_moment_μB": 2.6, "highest_filled_level": {"over_the_film's_valence_edge_eV": 2.84, "share_on_the_guest": 0.29}, "lowest_empty_level": {"over_the_film's_valence_edge_eV": 4.96, "share_on_the_guest": 0.76}, "atoms_within_3.6_Å_of_the_guest_xyz": "H -0.19 -1.47 0.53; C -1.56 1.27 -0.43; O 0.25 1.52 1.52; O 1.85 -0.24 -1.24; H -2.52 0.78 -0.55; H -1.39 1.91 -1.30; Si -1.30 2.09 1.16; O 1.41 2.25 -1.75; Si 1.84 0.85 -2.47; Si 2.81 -1.47 -0.61; O 2.99 -1.14 0.97; H 1.02 -3.15 -0.52; H -0.38 0.27 -3.33; Si 1.25 1.49 2.82; H -0.20 -2.35 -2.55; H -2.95 -2.00 0.02"}, "cell 2": {"from_its_crystal_eV": 3.3, "film's_bonds_changed": {"broken": {"C–H": 1}}, "neighbours_Å": "H 1.58, C 2.00, O 2.22, O 2.25", "guest's_Bader_charge_e": 0.92, "cell's_moment_μB": 3.0, "guest's_Hirshfeld_moment_μB": 2.6, "highest_filled_level": {"over_the_film's_valence_edge_eV": 2.9, "share_on_the_guest": 0.31}, "lowest_empty_level": {"over_the_film's_valence_edge_eV": 4.98, "share_on_the_guest": 0.65}, "atoms_within_3.6_Å_of_the_guest_xyz": "H -0.76 -1.20 -0.69; C 0.48 -0.05 1.94; O 1.32 0.99 -1.49; O -0.64 2.11 -0.47; H -0.45 0.10 2.49; H 0.89 -1.03 2.19; Si 0.62 2.47 -1.43; Si 1.73 1.21 2.22; Si -2.21 2.38 -0.05; O -2.33 1.83 1.46; Si 2.27 0.09 -2.51; O 1.29 2.69 1.64; O 3.09 0.78 1.41; H 0.38 -1.28 -3.25; O -3.10 1.47 -1.04"}, "cell 3": {"from_its_crystal_eV": 3.44, "film's_bonds_changed": {"broken": {"C–H": 1}}, "neighbours_Å": "H 1.57, C 2.01, O 2.15, O 2.23", "guest's_Bader_charge_e": 0.95, "cell's_moment_μB": 3.0, "guest's_Hirshfeld_moment_μB": 2.58, "highest_filled_level": {"over_the_film's_valence_edge_eV": 2.7, "share_on_the_guest": 0.3}, "lowest_empty_level": {"over_the_film's_valence_edge_eV": 4.83, "share_on_the_guest": 0.69}, "atoms_within_3.6_Å_of_the_guest_xyz": "H -0.40 0.92 1.21; C -1.00 -0.15 -1.73; O 2.14 0.21 0.00; O -0.17 -1.99 0.98; H -2.06 -0.16 -1.46; H -0.82 0.73 -2.36; H -0.78 2.74 -0.36; H -2.65 0.20 1.20; O 1.56 -0.73 2.43; Si 0.22 -1.63 2.56; Si -0.47 -1.69 -2.51; Si 2.74 -0.08 1.53; O 1.87 1.60 -2.18; O -0.59 -2.92 -1.43; Si -0.93 -3.19 0.12; Si 2.96 0.73 -1.36; H -1.49 0.05 3.18; H -0.58 3.25 1.30; O 1.07 -1.57 -3.02"}, "cell 4": {"from_its_crystal_eV": 3.46, "film's_bonds_changed": {"broken": {"C–H": 1}}, "neighbours_Å": "H 1.57, C 2.01, O 2.16, O 2.40", "guest's_Bader_charge_e": 0.93, "cell's_moment_μB": 3.0, "guest's_Hirshfeld_moment_μB": 2.62, "highest_filled_level": {"over_the_film's_valence_edge_eV": 2.26, "share_on_the_guest": 0.88}, "lowest_empty_level": {"over_the_film's_valence_edge_eV": 4.52, "share_on_the_guest": 0.7}, "atoms_within_3.6_Å_of_the_guest_xyz": "H -0.27 -0.90 -1.26; C 1.06 -0.26 1.69; O -1.98 0.75 0.40; O 2.18 0.86 -0.50; H 1.36 -1.31 1.71; H 0.59 -0.02 2.65; Si 2.42 0.80 1.15; Si -3.13 0.04 -0.62; H -0.48 -3.21 0.18; Si -2.14 2.14 1.33; H -0.16 0.86 -3.27; H -2.33 -2.13 -1.40; O -1.23 3.29 0.66; H -2.82 -2.21 0.29"}}}, "+1": {"mean_from_its_crystal_eV": {"r²SCAN": 2.74, "r²SCAN+rVV10": 2.66, "PBEsol": 3.69}, "mean_from_the_free_atom_eV": {"r²SCAN": -1.89, "r²SCAN+rVV10": -2.23, "PBEsol": -2.13, "HSE06": -1.55, "DD-PBE0": -1.52}, "r²SCAN_lowest_sites": {"cell 1": {"from_its_crystal_eV": 2.68, "charge_correction_in_that_eV": 0.51, "film's_bonds_changed": "none", "neighbours_Å": "H 1.96, O 2.08, O 2.12, O 2.26", "guest's_Bader_charge_e": 0.81, "cell's_moment_μB": 2.0, "guest's_Hirshfeld_moment_μB": 1.89, "highest_filled_level": {"over_the_film's_valence_edge_eV": 2.6, "share_on_the_guest": 0.92}, "atoms_within_3.6_Å_of_the_guest_xyz": "H 0.22 1.88 0.53; O -0.66 0.22 -1.96; O 0.49 -0.88 1.87; O -1.90 -0.37 1.16; H 1.87 1.63 -0.22; C 1.31 2.09 0.60; O -0.04 -2.16 -1.36; Si -1.01 -0.60 2.52; H 1.70 1.71 1.55; Si -0.21 -1.22 -2.68; Si 1.57 -2.13 1.74; Si -1.00 1.70 -2.55; O 2.81 -1.52 0.92; O 0.83 -3.28 0.84; O -0.99 0.81 3.28; O -2.04 2.44 -1.56; Si -3.49 0.03 0.88"}, "cell 2": {"from_its_crystal_eV": 2.69, "charge_correction_in_that_eV": 0.51, "film's_bonds_changed": "none", "neighbours_Å": "O 2.11, O 2.13, O 2.28, O 2.32, O 2.42", "guest's_Bader_charge_e": 0.82, "cell's_moment_μB": 2.0, "guest's_Hirshfeld_moment_μB": 1.89, "highest_filled_level": {"over_the_film's_valence_edge_eV": 2.89, "share_on_the_guest": 0.91}, "atoms_within_3.6_Å_of_the_guest_xyz": "O 1.13 0.39 -1.74; O -0.70 -1.16 1.64; O -0.40 1.89 1.20; O -1.91 -0.51 -1.21; O 2.36 0.26 0.47; Si 2.45 1.05 -0.96; Si 0.60 -2.14 1.97; O 1.08 -2.75 0.54; Si -2.06 1.96 1.17; O -2.54 1.88 -0.38; Si -1.49 -1.74 -2.23; O -0.76 -2.87 -1.32; Si 2.52 0.17 2.10; O -2.62 0.62 1.90; O 1.77 -1.19 2.56; Si -2.08 -0.79 2.50; Si -3.14 0.58 -1.13; Si 0.93 -0.22 -3.26; H 1.32 3.16 -0.43; O -0.42 -1.10 -3.27; Si 0.43 2.33 2.59; O 1.81 1.49 2.69"}, "cell 3": {"from_its_crystal_eV": 2.87, "charge_correction_in_that_eV": 0.51, "film's_bonds_changed": "none", "neighbours_Å": "O 1.98, O 1.98, O 2.25", "guest's_Bader_charge_e": 0.78, "cell's_moment_μB": 2.0, "guest's_Hirshfeld_moment_μB": 1.92, "highest_filled_level": {"over_the_film's_valence_edge_eV": 1.88, "share_on_the_guest": 0.89}, "lowest_empty_level": {"over_the_film's_valence_edge_eV": 4.55, "share_on_the_guest": 0.88}, "atoms_within_3.6_Å_of_the_guest_xyz": "O 1.67 0.61 -0.87; O -1.41 -0.42 1.32; O -0.35 2.02 -0.91; Si -0.58 -1.50 2.28; O 0.00 -2.54 1.21; Si 1.18 2.10 -1.49; H -0.25 -0.54 -2.97; O -2.68 1.55 0.18; Si -2.55 0.80 1.60; O 0.58 -0.69 3.06; Si 2.88 -0.46 -1.28; Si -1.97 2.31 -1.07; H 2.37 -2.29 0.28; C 3.20 -1.61 0.10"}, "cell 4": {"from_its_crystal_eV": 2.71, "charge_correction_in_that_eV": 0.49, "film's_bonds_changed": "none", "neighbours_Å": "O 2.03, O 2.17, O 2.19, O 2.28", "guest's_Bader_charge_e": 0.81, "cell's_moment_μB": 2.0, "guest's_Hirshfeld_moment_μB": 1.9, "highest_filled_level": {"over_the_film's_valence_edge_eV": 2.56, "share_on_the_guest": 0.9}, "atoms_within_3.6_Å_of_the_guest_xyz": "O -0.66 0.97 1.66; O 1.14 -1.76 0.59; O 1.51 -0.45 -1.52; O -1.59 -1.49 -0.67; H 1.88 1.73 0.25; Si 2.28 -1.50 -0.53; C 2.05 1.76 1.33; Si 0.52 1.95 2.33; O 0.34 2.74 -1.45; Si -2.22 -2.08 0.74; H 2.59 0.86 1.63; Si -2.25 0.72 2.13; O -2.61 -0.79 1.65; Si 0.85 -0.56 -3.03; Si 0.52 -2.70 1.80; O -1.96 1.64 -2.11; O -0.26 -1.72 -2.95; Si -1.73 -1.89 -2.28; O -1.03 -2.97 1.42; H -0.01 -0.91 3.34; Si -0.53 2.15 -2.69; O 0.21 0.89 -3.37"}}}, "+2": {"mean_from_its_crystal_eV": {"r²SCAN": 4.5, "r²SCAN+rVV10": 4.34, "PBEsol": 5.49}, "mean_from_the_free_atom_eV": {"r²SCAN": -0.13, "r²SCAN+rVV10": -0.55, "PBEsol": -0.33, "HSE06": -0.31, "DD-PBE0": -1.03}, "r²SCAN_lowest_sites": {"cell 1": {"from_its_crystal_eV": 4.42, "charge_correction_in_that_eV": 2.04, "film's_bonds_changed": "none", "neighbours_Å": "O 1.98, O 1.98, O 2.01, O 2.01", "guest's_Bader_charge_e": 1.4, "cell's_moment_μB": 3.0, "guest's_Hirshfeld_moment_μB": 2.68, "lowest_empty_level": {"over_the_film's_valence_edge_eV": 0.05, "share_on_the_guest": 0.91}, "atoms_within_3.6_Å_of_the_guest_xyz": "O -1.47 0.32 1.28; O -0.07 0.83 -1.80; O 0.82 -0.30 1.81; O 0.58 -1.46 -1.25; Si -0.55 0.14 2.67; Si 0.42 -0.56 -2.66; H 1.02 2.63 0.85; Si 2.06 -1.46 1.84; O 1.43 -2.64 0.91; Si 1.34 -2.90 -0.70; Si -3.09 0.83 1.03; H -2.98 0.73 -1.42; H -3.19 -0.88 -0.70; Si -0.37 2.38 -2.38; O 3.26 -0.75 1.05; C -3.49 0.17 -0.63"}, "cell 2": {"from_its_crystal_eV": 4.23, "charge_correction_in_that_eV": 2.05, "film's_bonds_changed": "none", "neighbours_Å": "O 2.11, O 2.15, O 2.23, O 2.27, O 2.28, O 2.31, O 2.35", "guest's_Bader_charge_e": 1.43, "cell's_moment_μB": 3.0, "guest's_Hirshfeld_moment_μB": 2.7, "lowest_empty_level": {"over_the_film's_valence_edge_eV": 0.8, "share_on_the_guest": 0.88}, "atoms_within_3.6_Å_of_the_guest_xyz": "O -1.94 0.75 -0.32; O 1.23 1.03 -1.42; O 0.60 -2.11 0.41; O -0.35 -0.68 -2.13; O -0.42 1.77 1.37; O 2.14 0.39 0.77; O -0.94 -0.94 1.94; Si -2.05 1.71 1.05; Si 0.32 -2.00 2.05; Si 0.91 0.15 -2.78; Si 2.60 1.32 -0.53; O 1.57 -1.21 2.71; Si 2.35 0.19 2.40; Si -1.47 -1.87 -2.44; Si 0.46 -3.33 -0.75; Si -3.29 0.13 -1.12; O -0.97 -3.08 -1.47"}, "cell 3": {"from_its_crystal_eV": 4.91, "charge_correction_in_that_eV": 2.0, "film's_bonds_changed": "none", "neighbours_Å": "O 2.05, O 2.06, O 2.06, O 2.07, O 2.32", "guest's_Bader_charge_e": 1.4, "cell's_moment_μB": 3.0, "guest's_Hirshfeld_moment_μB": 2.68, "lowest_empty_level": {"over_the_film's_valence_edge_eV": 0.05, "share_on_the_guest": 0.9}, "atoms_within_3.6_Å_of_the_guest_xyz": "O -1.75 -1.02 0.32; O 1.35 -0.13 -1.54; O -0.68 1.22 -1.51; O -0.02 0.60 1.98; O 0.39 -1.77 1.45; Si 0.82 1.30 -2.27; Si -1.06 -2.41 0.92; Si 0.38 -0.79 2.80; Si -3.06 0.07 0.51; Si -1.20 1.77 2.32; O -2.50 1.21 1.52; H 2.39 1.90 1.30; O 1.67 2.48 -1.60; Si -2.27 1.46 -2.06; O -3.20 0.72 -0.96; O -0.82 -3.41 -0.28; O -0.60 3.08 1.60; Si 2.52 -1.16 -2.25"}, "cell 4": {"from_its_crystal_eV": 4.42, "charge_correction_in_that_eV": 1.94, "film's_bonds_changed": "none", "neighbours_Å": "O 1.98, O 2.01, O 2.04, O 2.14, O 2.15", "guest's_Bader_charge_e": 1.4, "cell's_moment_μB": 3.0, "guest's_Hirshfeld_moment_μB": 2.67, "lowest_empty_level": {"over_the_film's_valence_edge_eV": 0.46, "share_on_the_guest": 0.86}, "atoms_within_3.6_Å_of_the_guest_xyz": "O -0.45 1.22 1.50; O 1.77 0.37 -0.88; O -1.79 -0.44 -0.88; O 0.47 -1.09 1.78; O 0.31 -1.57 -1.44; Si -0.24 0.07 2.72; Si 1.77 -0.95 -1.91; Si -1.28 -1.67 -1.91; H 2.68 -0.45 1.54; Si -3.28 0.05 -0.24; Si 2.61 1.86 -0.95; Si -0.68 2.90 1.72; Si 1.22 -2.58 2.08; O -3.15 1.65 -0.04; O 1.48 2.89 -1.46"}}}}, "doubts": ["The cells are too small for a higher charge, which may be stabler."], "run_times": ["the guest's starting places, by geometry alone, 4 runs: 12 s each on 4 vCPUs (AMD EPYC).", "relaxations with a learned potential, and not DFT, 32 runs (145 atoms): 7 to 42 s each on one shared H100.", "relaxations at each charge, in r²SCAN at the searches' cutoff, in our DFT code, 4 runs (145 atoms): 369 to 384 s each on one H200.", "single points in r²SCAN, then r²SCAN+rVV10, then PBEsol, with the search for lower states, in our DFT code, 20 runs (144 to 145 atoms): 49 to 841 s each on 8 vCPUs (AMD EPYC, Intel Xeon).", "single points in HSE06, then DD-PBE0, with the search for lower states, in our DFT code, 20 runs (144 to 145 atoms): 18 to 70 s each on one H200.", "relaxations of the film with the guest taken out, in r²SCAN at the searches' cutoff, in our DFT code, 4 runs (144 atoms): 362 to 536 s each on 4 vCPUs (AMD EPYC, Intel Xeon).", "relaxations at each charge, in r²SCAN at the searches' cutoff, in our DFT code, 2 runs (145 atoms): 1,715 to 2,176 s each on 4 vCPUs (AMD EPYC).", "the free atom in r²SCAN, in our DFT code (1 atoms): 367 s on 8 vCPUs (AMD EPYC).", "the free atom in r²SCAN+rVV10, in our DFT code (1 atoms): 169 s on 8 vCPUs (AMD EPYC).", "the free atom in PBEsol, in our DFT code (1 atoms): 37 s on 8 vCPUs (AMD EPYC).", "the free atom in HSE06, in our DFT code (1 atoms): 197 s on 8 vCPUs (AMD EPYC).", "the free atom in DD-PBE0, in our DFT code (1 atoms): 150 s on 8 vCPUs (AMD EPYC).", "the guest's own crystal, relaxed in r²SCAN, in our DFT code (2 atoms): 24 s on 8 vCPUs (AMD EPYC).", "the guest's own crystal, relaxed in r²SCAN+rVV10, in our DFT code (2 atoms): 17 s on 8 vCPUs (AMD EPYC).", "the guest's own crystal, relaxed in PBEsol, in our DFT code (2 atoms): 10 s on 8 vCPUs (AMD EPYC)."]}